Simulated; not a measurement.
{"material": "amorphous Ta₂O₅", "defect": "P in place of Ta", "method": "These results are calculated by density functional theory, in the hybrid HSE06 unless a key names another functional. The film is modelled by 6 periodic cells, with no surface, which were chosen from 8 for a low energy and a wide gap. First the learned potential PET-MAD-S 1.6 quenched them from the melt at about 70 K/ps, with springs to keep hot anions from pairing. r²SCAN then aged each by keeping whichever of over 100 local disturbances lowered it, and r²SCAN+rVV10 relaxed it to zero stress. Plain r²SCAN then relaxed its atoms once more. Each site is a random Ta atom of a cell. The film only relaxes about the defect, and isn't melted or annealed with it, so an impurity that was there during growth may be bonded otherwise. Our plane-wave PAW DFT code relaxed each charge at fixed volume and spin, first in r²SCAN (500 eV) from distorted starts and from the neighbouring charges' structures, and then in HSE06 (450 eV) from the best of those, at Γ. Spin–orbit coupling and zero-point motion are left out. Charged cells have Kumagai and Oba's correction, and vertical levels that of Gake et al., both in our own code, with the film's dielectric constants from perturbation theory in r²SCAN, at Γ in one to three of its cells.", "known_error": "In our tests, mostly on vacancies, H and main-group guests in oxides and nitrides, a site's thermodynamic level in HSE06 moved by 0.05 eV in VASP at the same structures (root mean square), by 0.2 in a cell four times as large, and by 0.2 with 60% more starts, which moved a mean of six sites by 0.1. Most hardly moved, and a few by 1 eV or more. Those starts moved HSE06's vertical levels by 0.4 eV, and formation energies in both HSE06 and r²SCAN by 0.2, apart from two sites in Si₃N₄. Where we compared them, HSE06's gaps of such cells lay from about 1.5 eV under measured ones (SiO₂ and AlN) to about 1 over (Nb₂O₅), so whether a level near an edge is in a real film's gap isn't settled.", "check_against_measurements": "In HSE06, eleven vertical levels in amorphous oxides were 0.9 eV from measured absorption, photoemission and detrapping energies (root mean square), which misses our bar of 0.6, though an absorption also has the attraction that these leave out. The error in a change was 1.2 eV, against 2.1 for predicting none. HSE06's thermodynamic levels in two silicate glasses failed against redox potentials in melts: under 80% of pairs were in order, and changes were worse than predicting none. A melt compensates each charge and these cells don't, and the errors follow the defect's charge, by about 1 eV for each unit.", "definitions": "A level is the Fermi level at which two relaxed charges are equal in energy, whatever barrier lies between them. A vertical level keeps the atoms of its first charge, and has no attraction between electron and hole. Each method's edges are its own highest filled and lowest empty levels of the same cell with nothing added. They can be tail states, and they and the film's own traps can lie on the miscoordinated atoms that a fast quench leaves. U is the level at which a charge gains an electron less that at which it loses one. It is given only at sites where every carrier is on or beside the defect, and the spin on the P changes in both steps with no bond between anions made or broken, so its mean needn't be the difference of the mean levels. A carrier counts as spread if under about half of it lies in a sphere of 15 atoms' volume. So small a cell can't hold a shallow, hydrogen-like state. A state with no unpaired electron is spin-restricted. Each method has its own state of each charge, which is the lowest that it found, except that one with a spread carrier has to be 0.7 eV lower to count, and one with a carrier trapped elsewhere 0.5 eV. Charges that weren't tried can be lower, as the film itself can trap further carriers. A bond is any contact within 0.45 Å of the covalent radii's sum that no third atom bridges at over 80°. Formation energies have the Fermi level at the method's own valence edge, and exchange atoms with black P and bcc Ta. They leave out what the glass itself gained, where undoing the defect shows a gain. If the P held all the change, its formal valence would be the charge plus 5. An atom's spin or share is that in its Voronoi cell.", "charges_tried": ["+1", "0", "−1", "−2"], "site": "4 of 6", "place_angstrom": [4.24, 5.78, 9.75], "bonds_of_the_Ta_that_was_there_in_r2scan": "O at 1.81, O at 1.81, O at 1.85, O at 1.93 Å", "the_host_cells_atoms_by_number_of_bonds_in_r2scan": {"O": {"2": 60, "3": 15}, "Ta": {"4": 1, "5": 14, "6": 14, "7": 1}}, "structure_before_relaxing_made_from_the_r2scan_host": {"lattice_angstrom": [[11.385, -0.149, 0.019], [-0.15, 11.592, -0.033], [0.018, -0.032, 11.585]], "positions_angstrom": {"O1": [10.08, 2.67, 7.03], "O2": [6.6, 0.81, 3.03], "O3": [1.36, 6.99, 7.25], "O4": [3.78, 0.42, 7.86], "O5": [0.48, 7.33, 9.8], "O6": [8.26, 4.22, 11.68], "O7": [0.49, 2.14, 9.58], "O8": [6.89, 9.37, 9.47], "O9": [7.6, 3.61, 7.08], "O10": [2.51, 10.36, 0.51], "O11": [4.69, 9.65, 7.81], "O12": [7.02, 8.35, 1.96], "O13": [11.04, 9.82, 5.12], "O14": [7.84, -1.3, 3.63], "O15": [6.18, 9.3, 5.57], "O16": [6.3, 3.47, 1.63], "O17": [4.39, 12.11, 4.33], "O18": [3.3, 6.65, 11.03], "O19": [7.62, 5.57, 5.23], "O20": [2.9, 8.93, 9.8], "O21": [3.16, 3.26, 3.51], "O22": [10.96, 4.2, 2.57], "O23": [5.86, 11.61, 6.14], "O24": [5.0, 9.76, 3.15], "O25": [5.49, 5.91, 6.39], "O26": [0.71, 3.21, 4.6], "O27": [2.99, 5.38, 8.45], "O28": [10.39, 6.23, 0.28], "O29": [1.05, 8.03, 0.74], "O30": [7.23, 1.32, 10.94], "O31": [9.91, 0.61, 10.91], "O32": [1.83, 5.92, 3.08], "O33": [3.13, 7.97, 2.15], "O34": [2.7, 1.44, 5.53], "O35": [10.83, 11.57, 8.2], "O36": [8.93, 3.02, 9.53], "O37": [5.44, 6.15, 1.56], "O38": [9.92, 4.56, 5.12], "O39": [10.57, 9.06, 7.38], "O40": [4.81, 8.71, 12.05], "O41": [4.74, -0.13, -0.85], "O42": [8.76, 2.34, 4.22], "O43": [1.4, 4.73, 10.34], "O44": [5.26, 4.44, 10.68], "O45": [5.44, 7.28, 4.06], "O46": [7.19, 8.03, 7.38], "O47": [10.53, 6.99, 5.65], "O48": [8.61, 5.39, 2.57], "O49": [8.7, 2.24, 1.59], "O50": [7.46, 10.57, 0.38], "O51": [10.63, 3.26, 0.09], "O52": [1.69, 3.47, 1.33], "O53": [5.51, 6.9, 9.08], "O54": [4.97, 2.94, 6.67], "O55": [10.93, 4.89, 8.23], "O56": [8.29, 5.77, 8.56], "O57": [1.56, 8.15, 4.63], "O58": [6.59, 11.63, 8.61], "O59": [1.82, 9.71, 7.11], "O60": [1.99, 11.42, 9.68], "O61": [3.05, 2.33, 10.8], "O62": [9.18, 7.98, 10.01], "O63": [1.12, 0.97, 0.16], "O64": [9.67, 8.7, 1.1], "O65": [7.14, 6.5, 11.04], "O66": [0.72, 9.73, 2.76], "O67": [3.63, 1.03, 1.75], "O68": [6.24, 3.42, 4.28], "O69": [1.26, 0.86, 3.19], "O70": [10.63, 0.6, 5.22], "O71": [8.32, 10.63, 6.8], "O72": [10.82, 6.96, 3.08], "O73": [11.19, 9.85, 10.6], "O74": [8.25, 7.74, 4.51], "O75": [9.77, 11.05, 2.4], "Ta76": [10.14, 10.75, 6.67], "Ta77": [4.39, 1.2, 6.33], "Ta78": [9.17, 4.08, 8.09], "Ta79": [6.02, 10.81, 4.24], "Ta80": [3.07, 0.58, 0.01], "Ta81": [1.41, 4.15, 3.03], "Ta82": [7.3, 2.46, 2.95], "Ta83": [11.18, 10.98, 3.55], "Ta84": [1.27, 3.03, 11.06], "Ta85": [6.26, 4.25, 5.96], "Ta86": [8.92, 2.14, 11.29], "Ta87": [6.42, 4.98, 0.48], "Ta88": [9.8, 4.78, 1.17], "Ta89": [3.02, 1.44, 3.56], "Ta90": [6.43, 11.18, 10.41], "Ta91": [1.08, 5.91, 8.8], "Ta92": [5.16, 7.96, 2.25], "Ta93": [10.33, 2.7, 5.2], "Ta94": [8.29, 9.75, 1.81], "Ta95": [1.19, 7.81, 2.8], "Ta96": [0.49, 8.29, 6.22], "Ta97": [10.72, 8.1, 11.14], "Ta98": [2.96, 10.22, 8.42], "Ta99": [6.54, 9.98, 7.49], "Ta100": [7.51, 7.32, 9.38], "Ta101": [2.94, 8.55, 11.71], "Ta102": [0.22, 0.26, 10.04], "Ta103": [6.63, 7.31, 5.51], "Ta104": [9.4, 6.22, 4.26], "P105": [4.24, 5.78, 9.75]}}, "gap_in_hse06_ev": 5.05, "gap_in_r2scan_ev": 3.94, "levels": [{"charges": "+1/0", "above_valence_edge_in_hse06_ev": 0.78, "below_conduction_edge_in_hse06_ev": 4.27, "above_valence_edge_in_r2scan_ev": 0.28, "notes_on_hse06": ["Here the spin changes on the atoms beside the P, and hardly on the P itself."]}, {"charges": "0/−1", "above_valence_edge_in_hse06_ev": 4.7, "below_conduction_edge_in_hse06_ev": 0.35, "above_valence_edge_in_r2scan_ev": 3.88, "notes_on_hse06": ["Here a carrier lies mainly on the film's atoms beyond the defect's first neighbours at charge −1, in a trap that the film has anyway or that the defect made."]}, {"charges": "−1/−2", "above_valence_edge_in_hse06_ev": 4.51, "below_conduction_edge_in_hse06_ev": 0.55, "above_valence_edge_in_r2scan_ev": 3.64, "notes_on_hse06": ["Here a carrier lies mainly on the film's atoms beyond the defect's first neighbours at charge −1, in a trap that the film has anyway or that the defect made."]}, {"charges": "0/−2", "above_valence_edge_in_hse06_ev": 4.6, "below_conduction_edge_in_hse06_ev": 0.45, "above_valence_edge_in_r2scan_ev": 3.76}], "vertical_levels": [{"from_charge": "+1", "to_charge": "0", "above_valence_edge_in_hse06_ev": 2.73, "below_conduction_edge_in_hse06_ev": 2.33}, {"from_charge": "−2", "to_charge": "−1", "above_valence_edge_in_hse06_ev": 1.24, "below_conduction_edge_in_hse06_ev": 3.81}], "states_in_hse06": [{"charge": "+1", "unpaired_electrons": 1, "carriers": "on or beside the defect", "lowest_of_the_charges_tried_at_fermi_levels": "below 0.78 eV", "formation_energy_in_r2scan_ev": 1.29, "correction_included_in_hse06_ev": -0.12, "bonds_of_the_added_P": "O at 1.52, O at 1.52, O at 1.55, O at 1.58 Å", "atoms_with_most_spin": [{"atom": "O65", "spin": 0.67, "from_the_added_atom_angstrom": 2.9, "bonds": "Ta at 1.94, Ta at 2.17 Å"}, {"atom": "O53", "spin": 0.3, "from_the_added_atom_angstrom": 1.6, "bonds": "P at 1.55, Ta at 2.18 Å"}], "other_minima": [{"uncorrected_energy_over_this_in_hse06_ev": -0.18, "unpaired_electrons": 1, "carriers": "some trapped elsewhere in the film"}, {"uncorrected_energy_over_this_in_hse06_ev": 0.43, "unpaired_electrons": 1}], "unpaired_electrons_tried_in_either_method": [1], "starts": {"HSE06": 3, "r²SCAN": 9}, "largest_force_ev_per_angstrom": 0.033, "relaxed_positions_of_atoms_that_moved_over_0.15_angstrom": {"O6": [8.05, 4.49, 11.66], "O16": [6.11, 3.42, 1.53], "O18": [3.49, 6.66, 11.01], "O27": [3.28, 5.68, 8.76], "O44": [4.95, 4.73, 10.52], "O49": [8.64, 2.52, 1.5], "O53": [5.42, 6.85, 9.3], "O65": [6.87, 6.6, 10.88], "Ta87": [6.18, 4.9, 0.42], "P105": [4.26, 6.0, 9.87]}}, {"charge": "0", "unpaired_electrons": 0, "lowest_of_the_charges_tried_at_fermi_levels": "above 0.78 eV and below 4.60 eV", "formation_energy_in_r2scan_ev": 1.56, "bonds_of_the_added_P": "O at 1.52, O at 1.53, O at 1.53, O at 1.60 Å", "unpaired_electrons_tried_in_either_method": [0], "starts": {"HSE06": 3, "r²SCAN": 8}, "largest_force_ev_per_angstrom": 0.028, "relaxed_positions_of_atoms_that_moved_over_0.15_angstrom": {"O18": [3.5, 6.69, 10.97], "O27": [3.26, 5.6, 8.79], "O44": [5.02, 4.8, 10.55], "O53": [5.4, 6.85, 9.2], "Ta87": [6.29, 5.01, 0.39], "P105": [4.29, 6.03, 9.84]}}, {"charge": "−1", "unpaired_electrons": 1, "carriers": "some trapped elsewhere in the film", "formation_energy_in_r2scan_ev": 5.44, "correction_included_in_hse06_ev": 0.21, "bonds_of_the_added_P": "O at 1.52, O at 1.53, O at 1.53, O at 1.60 Å", "atoms_with_most_spin": [{"atom": "Ta86", "spin": 0.36, "from_the_added_atom_angstrom": 6.1, "bonds": "O at 1.93, O at 1.94, O at 1.95, O at 1.97, O at 2.06, O at 2.24 Å"}, {"atom": "Ta88", "spin": 0.23, "from_the_added_atom_angstrom": 6.3, "bonds": "O at 1.82, O at 1.94, O at 1.98, O at 2.02, O at 2.04, O at 2.44 Å"}], "unpaired_electrons_tried_in_either_method": [1], "starts": {"HSE06": 2, "r²SCAN": 13}, "largest_force_ev_per_angstrom": 0.022, "relaxed_positions_of_atoms_that_moved_over_0.15_angstrom": {"O6": [8.04, 4.33, 11.61], "O16": [6.17, 3.51, 1.54], "O18": [3.49, 6.68, 10.93], "O27": [3.25, 5.62, 8.72], "O36": [9.0, 3.19, 9.5], "O44": [5.0, 4.79, 10.47], "O49": [8.69, 2.51, 1.57], "O53": [5.37, 6.87, 9.14], "Ta78": [9.24, 4.2, 8.03], "Ta86": [8.94, 2.31, 11.24], "Ta87": [6.23, 5.02, 0.36], "Ta88": [9.7, 4.68, 1.1], "P105": [4.27, 6.04, 9.78]}}, {"charge": "−2", "unpaired_electrons": 0, "carriers": "on or beside the defect", "lowest_of_the_charges_tried_at_fermi_levels": "above 4.60 eV", "formation_energy_in_r2scan_ev": 9.08, "correction_included_in_hse06_ev": 0.56, "bonds_of_the_added_P": "O at 1.56, O at 1.57, O at 1.71, Ta at 3.05 Å", "other_minima": [{"uncorrected_energy_over_this_in_hse06_ev": 0.11, "unpaired_electrons": 0, "carriers": "some trapped elsewhere in the film"}, {"uncorrected_energy_over_this_in_hse06_ev": 0.38, "unpaired_electrons": 2, "carriers": "some trapped elsewhere in the film"}], "unpaired_electrons_tried_in_either_method": [0, 2], "starts": {"HSE06": 3, "r²SCAN": 28}, "largest_force_ev_per_angstrom": 0.019, "relaxed_positions_of_atoms_that_moved_over_0.15_angstrom": {"O1": [10.24, 2.8, 7.03], "O2": [6.48, 1.01, 3.18], "O3": [1.54, 6.98, 7.43], "O9": [7.82, 3.79, 7.16], "O10": [2.47, 10.23, 0.4], "O12": [6.98, 8.39, 1.81], "O14": [7.76, -1.2, 3.48], "O17": [4.23, 11.94, 4.35], "O18": [2.66, 6.7, 10.7], "O19": [7.75, 5.7, 5.41], "O25": [5.5, 6.01, 6.2], "O27": [3.47, 5.38, 8.61], "O36": [9.11, 3.13, 9.55], "O40": [4.74, 8.48, 11.87], "O43": [1.49, 4.5, 10.22], "O44": [5.24, 4.58, 10.36], "O45": [5.54, 7.29, 3.91], "O47": [10.6, 6.89, 5.74], "O53": [5.64, 6.6, 8.94], "O54": [5.11, 2.85, 6.57], "O55": [11.18, 5.01, 8.48], "O56": [8.46, 5.89, 8.57], "O61": [3.06, 2.18, 10.83], "O66": [0.84, 9.73, 2.87], "O67": [3.55, 0.89, 1.8], "O68": [6.47, 3.6, 4.44], "Ta78": [9.53, 4.24, 8.18], "Ta80": [3.04, 0.42, 0.05], "Ta82": [7.27, 2.63, 2.98], "Ta85": [6.37, 4.32, 6.2], "Ta87": [6.29, 5.0, 0.27], "Ta91": [1.61, 6.07, 9.17], "Ta96": [0.58, 8.16, 6.33], "Ta101": [2.87, 8.34, 11.59], "P105": [5.0, 5.18, 8.78]}}]}